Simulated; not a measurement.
{"formula": "PdTeO4", "space_group": "Pbcn", "property": "Bader charges", "method": {"name": "r²SCAN, with Bader's analysis of the density", "program": "our DFT code", "known_error": "In our tests on over 100 crystals, our DFT code's and VASP's mean charges of an element differed by 0.01 e in the median, and by about 0.3 e at most, in perchlorates, where our DFT code's match a calculation with all the electrons."}, "notes": ["Sites are numbered by element in the order of the structure's list, and are given only where an element's atoms differ by 0.05 e or more.", "A Bader charge is not an oxidation state: in a salt it's usually smaller, and in an alloy it also counts how the atoms share the space.", "Our own script averages the atoms' charges, and gives any maximum of the density on a bond between two like atoms of a non-metal or metalloid to those atoms.", "The values leave out spin–orbit coupling.", "The remaining notes are on the crystal's structure and ground state.", "r²SCAN can choose the wrong magnetic order, or give one to a crystal that really has none."], "caution": "The crystal's structure or ground state is in some doubt; see the notes after the results.", "values": {"mean_charges_e": {"Pd": 1.21, "Te": 3.31, "O": -1.13}, "charges_of_unlike_sites_e": {"O1": -1.07, "O2": -1.19}, "mean_basin_volumes_Å3": {"Pd": 14.0, "Te": 9.2, "O": 12.2}}, "structure": {"cell": {"a": 4.779, "b": 5.655, "c": 10.674}, "sites": [["Pd", "4a", 0, 0, 0], ["Te", "4c", 0, 0.3277, 0.25], ["O", "8d", 0.179, 0.3011, 0.0933], ["O", "8d", 0.243, 0.0648, 0.3207]], "relaxed_in": "r²SCAN", "starting_structure": "a calculated one from the Alexandria database"}, "ground_state": {"method": "r²SCAN", "program": "our DFT code", "energy_above_hull_meV_per_atom": 68, "magnetic_order": "antiferromagnetic"}, "notes_on_the_results": {"notes": ["The remaining notes are on the crystal's structure and ground state.", "Without a U, the gap in r²SCAN of a compound with moments on an open d shell can be several times too narrow."]}, "run_times": {"this_property": ["Our DFT code, r²SCAN single point with Bader charges (24 atoms, 144 k-points, spin-polarised): 44 s on 16 vCPUs (AMD EPYC)."]}}